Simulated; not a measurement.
{"formula": "CsCaBiI6", "space_group": "P312", "property": "Bader charges", "method": {"name": "r²SCAN+rVV10, with Bader's analysis of the density", "program": "our DFT code", "known_error": "In our tests on over 100 crystals, our DFT code's and VASP's mean charges of an element differed by 0.01 e in the median, and by about 0.3 e at most, in perchlorates, where our DFT code's match a calculation with all the electrons."}, "notes": ["A Bader charge is not an oxidation state: in a salt it's usually smaller, and in an alloy it also counts how the atoms share the space.", "Our own script averages the atoms' charges, and gives any maximum of the density on a bond between two like atoms of a non-metal or metalloid to those atoms.", "The values leave out spin–orbit coupling.", "The remaining notes are on the crystal's structure and ground state.", "Without spin–orbit coupling, the gap in r²SCAN+rVV10 of a compound of Pb, Bi or Po can be far wider than the real one, as it is in PbTe and Bi₂Te₃.", "With spin–orbit coupling a gap in r²SCAN+rVV10 is usually too narrow, so it needn't be nearer the real one than the gap without."], "values": {"mean_charges_e": {"Cs": 0.84, "Ca": 1.52, "Bi": 1.23, "I": -0.6}, "mean_basin_volumes_Å3": {"Cs": 41.6, "Ca": 14.7, "Bi": 24.7, "I": 56.4}}, "structure": {"cell": {"a": 8.037, "c": 8.001}, "sites": [["Cs", "1a", 0, 0, 0], ["Ca", "1d", "1/3", "2/3", 0.5], ["Bi", "1f", "2/3", "1/3", 0.5], ["I", "6l", 0.3823, 0.0031, 0.7286]], "relaxed_in": "r²SCAN+rVV10", "starting_structure": "a guess, made by putting other elements into a known structure and scaling its cell"}, "ground_state": {"method": "r²SCAN+rVV10", "program": "our DFT code", "energy_above_hull_meV_per_atom": 52, "magnetic_order": "none"}, "notes_on_the_results": {"notes": ["The basins leave out 6% of the cell, where the density is under 0.001 electrons per bohr³."]}, "run_times": {"this_property": ["Our DFT code, r²SCAN+rVV10 single point with Bader charges (9 atoms, 5×5×5 k-mesh): 87 s on 4 vCPUs (Intel Xeon)."]}}